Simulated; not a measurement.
{"step": "IrF2* + H* → IrF* + HF*", "face": "Ir(211)", "about": "Part of a network of reactions for the thermal atomic layer deposition of Ir on itself. The slab was cut from the crystal at rev-vdW-DF2's lattice (a = 3.859 Å), and is 8.5 Å thick, with its lowest 50% of atoms held. It has (111) terraces three atoms wide, between (100) steps. In rev-vdW-DF2's tests of this slab with Cl, CO and an adatom, a finer k-mesh than the energies' moved an energy of adsorption by up to 0.008 eV (0.4%), a wider cell (where the site was the same) by 0.009 eV (0.5%), and more held layers by 0.02 eV (1.2%), where the percentages are of those energies' mean size.", "method": "Plane-wave PAW DFT in our DFT code. rev-vdW-DF2 made the structures and vibrations, from starts that learned potentials proposed, and r²SCAN+rVV10, optB88-vdW and RPBE are single points on those structures. optB88-vdW is close kin to rev-vdW-DF2, so their agreement shows little, and RPBE has no dispersion, so it binds large fragments too weakly. A star marks what is adsorbed. Each fragment is alone in its cell on a clean face, where a film that grows is crowded and rough. Energies are electronic, with no zero-point energy unless they say so. The slab is Ir72, with its lowest 36 atoms held, in a cell of 1.09 nm² by 25 Å, with a dipole correction. Its k-mesh is 2×2 shifted for structures and 3×3 shifted for energies, which are extrapolated from a Gaussian smearing of 0.2 eV. Each energy had a search for lower electronic states. rev-vdW-DF2's also tested for a magnet, and the other methods have spin only where it found one. Wavenumbers are with the slab held still, so by the reduced mass the stretch of a bond to one of its atoms is too low, by up to about half where that atom is much the lighter. Reactants and products are each at their lowest found, and apart, from runs that aren't among those timed here. Atoms count as bonded within 1.22 times the sum of their covalent radii plus 0.1 Å, and hollows of different stacking aren't told apart.", "search": "The learned potential PET-MAD began 18 scans and 40 guesses with the bonds half made, and refined the lowest, which it also tried at 24 other places. Another learned potential climbed from 32 copies of the lowest tops. DFT tried 3 of the lowest paths, and a lower one may exist. Moves between sites and conformers are taken to be faster than the step. One calculator jumped between all these structures, which is the likely cause of any warning on its trajectory's energy.", "known_errors": ["Against 15 barriers of small molecules on Ru, Rh, Ir and NiAl, derived from measurements (three are those of functionals that match molecular beams, one of them RPBE), the mean absolute error was 0.41 eV (46% of the mean size) in rev-vdW-DF2, 0.50 (55%) in r²SCAN+rVV10, 0.35 (39%) in optB88-vdW and 0.16 (18%) in RPBE. On average rev-vdW-DF2 put the 7 from the gas 0.56 eV (77%) too low, the 5 splittings on the surface 0.29 eV (31%) too low and the 3 recombinations 0.28 eV (22%) too high. In rev-vdW-DF2, 29 differences between them of over 0.2 eV (0.87 on average) were 58% off, and 86% had the right sign. So rev-vdW-DF2 missed our pass mark (0.2 eV and 25%, with differences under 50% off and 85% right in sign). RPBE met it. Trends between faces are barely tested. No measured case had a halogen, a precursor or a large ligand, or was on Mo or a silicide.", "In all 26 whole reactions that were checked against tabulated enthalpies (of metal halides, carbonyls and RuO₄), all four methods put the way from the gaseous precursor to the film too far uphill, by a mean 1.6 to 1.9 eV a molecule (47% to 57% of the mean size). Their spread doesn't show this error, and how it's shared among the steps is unknown.", "A random 162 steps were searched again on PET-MAD alone, about three times as hard and from another seed. In rev-vdW-DF2 its top was over 0.1 eV lower (about 14% of a typical barrier) in 24, and that much higher in 11. Only 10 of the lower ones were converged saddles that lead to the products, and those were at most 0.5 eV lower.", "As a test of the program alone, VASP made r²SCAN+rVV10 single points on the same structures for 1099 steps of smaller fragments without spin. Its barriers differed from our DFT code's by a mean 0.004 eV (0.6% of their mean size), and by at most 0.03."], "outcome": "The top is a saddle that was converged on DFT's forces, with a negative curvature along its mode. DFT relaxations from its two sides gave the structures before and after it. Those could stop at 0.05 eV/Å, so either may be a shelf and no true minimum.", "top_above_the_reactants_eV": {"rev-vdW-DF2": 0.66, "r²SCAN+rVV10": 0.89, "optB88-vdW": 0.66, "RPBE": 0.64, "range": "0.25 eV, 35% of their mean size (0.23 eV without RPBE)"}, "reaction_energy_eV": {"rev-vdW-DF2": 0.04, "r²SCAN+rVV10": 0.27, "optB88-vdW": 0.05, "RPBE": -0.16, "range": "0.43 eV, 331% of their mean size (0.23 eV without RPBE)", "signs": "differ, but only by RPBE's"}, "rates": {"about": "By transition-state theory, at kT/h over the highest in free energy of the top and the two sides, with no tunnelling, diffusion or count of equivalent paths. Where two fragments meet, a constant is per site, and is to be multiplied by both coverages. The adsorbate's atoms vibrate harmonically on a rigid slab, with imaginary modes and those under 50 cm⁻¹ raised to that, which understates the entropy of what is loosely bound.", "°C": [200, 300, 400], "forward": {"rev-vdW-DF2_zero_point_change_to_the_top_eV": -0.06, "rev-vdW-DF2_prefactor_over_the_top_at_300_°C_per_s": "9.4e+12", "log10_rate_constant_per_s": {"rev-vdW-DF2": [6.5, 7.7, 8.5], "r²SCAN+rVV10": [4.0, 5.6, 6.8], "optB88-vdW": [6.6, 7.7, 8.5], "RPBE": [6.8, 7.9, 8.7], "range": [2.8, 2.3, 1.9], "range_without_RPBE": [2.6, 2.1, 1.7]}}, "backward": {"rev-vdW-DF2_zero_point_change_to_the_top_eV": -0.12, "rev-vdW-DF2_prefactor_over_the_top_at_300_°C_per_s": "2.6e+11", "log10_rate_constant_per_s": {"rev-vdW-DF2": [6.1, 7.0, 7.7], "r²SCAN+rVV10": [6.1, 7.0, 7.6], "optB88-vdW": [6.2, 7.1, 7.7], "RPBE": [4.2, 5.4, 6.3], "range": [2.0, 1.7, 1.4], "range_without_RPBE": [0.1, 0.1, 0.1]}}}, "in_rev-vdW-DF2": {"apart": {"IrF2*": "Ir to 5 Ir; F to 1 Ir", "H*": "H to 2 Ir", "IrF*": "Ir to 5 Ir", "HF*": "no bond to the slab"}, "along_the_path": {"before": {"eV_against_the_top_on_the_structures_mesh": -0.22, "parting_Ir1–F3_Å": 1.94, "forming_F3–H4_Å": 2.57, "bonded": "Ir to 5 Ir; H to 1 Ir"}, "top": {"eV_against_the_top_on_the_structures_mesh": 0.0, "parting_Ir1–F3_Å": 2.09, "forming_F3–H4_Å": 1.4, "bonded": "Ir to 5 Ir; H to 1 Ir"}, "after": {"eV_against_the_top_on_the_structures_mesh": -0.63, "parting_Ir1–F3_Å": 4.27, "forming_F3–H4_Å": 0.96, "bonded": "Ir to 5 Ir"}}, "at_the_top": {"bonds_to_the_slab_Å": {"Ir1–Ir(s)": [2.56, 2.6, 2.61, 2.62, 2.83], "H4–Ir(s)": [1.73]}, "own_bonds_Å": {"Ir1–F2": 1.92, "Ir1–F3": 2.09}, "bader_charge_e": -0.21, "bader_charges_e": {"Ir1": 0.65, "F2": -0.54, "F3": -0.58, "H4": 0.26}, "work_function_eV": {"clean": 5.53, "with_it": 6.25}, "d_band_centre_of_the_bonded_atoms_when_clean_eV": -2.13, "largest_move_of_a_slab_atom_Å": 0.08, "wavenumbers_cm-1": "578i 35 85 98 115 137 174 334 482 566 613 998", "structure_Å": "Ir1 0.00 0.00 0.82; F2 0.58 -0.52 2.58; F3 -0.50 1.75 1.84; H4 -0.67 2.71 0.85; Ir(s) -0.95 1.02 -1.37; Ir(s) 1.21 -0.73 -1.31; Ir(s) 1.52 1.84 -0.69; Ir(s) -2.36 -0.75 0.02; Ir(s) -0.27 -2.48 0.02; Ir(s) -0.61 3.59 -0.64"}}, "run_times": ["a search for a fragment's poses with the learned potential PET-MAD (75 atoms): 497 s on 16 vCPUs (AMD EPYC).", "a search for a step's saddles with the learned potential PET-MAD (76 atoms): 2,085 s on 16 vCPUs (Intel Xeon).", "rev-vdW-DF2 search for a saddle and its ends in our DFT code, with the learned potential PET-MAD choosing the steps, 2 runs (76 atoms): 1,817 to 2,073 s each on 16 vCPUs (Intel Xeon).", "rev-vdW-DF2 relaxation of a slab in our DFT code (72 atoms): 37 s on 16 vCPUs (AMD EPYC).", "rev-vdW-DF2 single point on a slab in our DFT code, with a search for lower electronic states, 3 runs (72 to 76 atoms): 23 to 480 s each on 16 vCPUs (AMD EPYC, Intel Xeon).", "r²SCAN+rVV10 single point on a slab in our DFT code, with a search for lower electronic states, 2 runs (72 to 76 atoms): 120 to 265 s each on 16 vCPUs (AMD EPYC, Intel Xeon).", "optB88-vdW single point on a slab in our DFT code, with a search for lower electronic states, 2 runs (72 to 76 atoms): 48 to 60 s each on 16 vCPUs (AMD EPYC).", "RPBE single point on a slab in our DFT code, with a search for lower electronic states, 2 runs (72 to 76 atoms): 37 to 80 s each on 16 vCPUs (AMD EPYC, Intel Xeon).", "searches for saddles and their ends with a learned potential, and not DFT (76 atoms): 23 s on one shared H100.", "rev-vdW-DF2 force constants of an adsorbate by finite differences in our DFT code (76 atoms): 756 s on 16 vCPUs (Intel Xeon)."]}